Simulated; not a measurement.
{"series": "A free film of a compound in the phase tetragonal (P4₂/nmc) with (110) faces, 4 layers of cations thick, at its crystal's own lattice, with 2 × (O replaced by 2 F) on each face of the cell", "what_changes": "the compound", "about": "These values are gathered from the members' own records, and the series may have further members that aren't given here. A pair of members is compared in the methods that have both. The methods disagree on it if two put it in opposite orders, each by more than any stated margin, and it's otherwise too close to tell if one is within that margin. Signs are counted likewise. A percentage is null where the mean size is within the margin. Agreement between methods doesn't show that they're right.", "quantities": [{"quantity": "the film's energy over the compound's usual crystal, against free HF and H2O at 0 K, in meV per cation", "methods_and_checks": ["Single points, in VASP unless another code is named, on r²SCAN+rVV10 structures that the learned potential PET-MAD searched, at 0 K with static nuclei. One-shot HSE06 is HSE06's energy and levels on r²SCAN+rVV10's orbitals, without self-consistency. It hasn't been checked against measurements. A search with twice the effort, from another seed, found a lower form, by over 0.02 J/m², in 3 of 34 films with an ending or moved ions that keep their phase. The largest gain was 0.09 J/m², or 8% of their mean surface energy. The records give the forms so found, but a film with no such start may have missed as much."], "members": [{"member": "HfO2", "note": "It has left its phase, as it was cut, and its middle fits the monoclinic (P2₁/c) crystal.", "r²SCAN+rVV10": -525.7, "r²SCAN": -577.5, "PBEsol": -481.9, "LDA": -578.2, "one-shot HSE06": -521.2, "HSE06": -523.0}, {"member": "ZrO2", "note": "It has left its phase, as it was cut.", "r²SCAN+rVV10": -540.7, "r²SCAN": -588.2, "PBEsol": -502.5, "LDA": -595.0, "one-shot HSE06": -544.2, "HSE06": -546.1}, {"member": "Hf0.5Zr0.5O2", "note": "It has left its phase, as it was cut, and its middle fits the monoclinic (P2₁/c) crystal.", "r²SCAN+rVV10": -534.0, "r²SCAN": -583.6, "PBEsol": -492.7, "LDA": -587.4, "one-shot HSE06": -533.6, "HSE06": -535.4}], "agreement": {"margin": 3.0, "all methods": {"on_each_member's_sign": {"agree": 3, "disagree": 0}, "on_each_pair's_order": {"agree": 3, "disagree": 0}}, "r²SCAN against r²SCAN+rVV10": {"on_each_member's_sign": {"agree": 3, "disagree": 0}, "on_each_pair's_order": {"agree": 3, "disagree": 0}, "mean_difference": -49.6, "mean_absolute_difference_as_percent_of_the_mean_size": 9.3, "mean_absolute_difference_in_changes_between_members_as_percent_of_their_mean_size": 28.7}, "PBEsol against r²SCAN+rVV10": {"on_each_member's_sign": {"agree": 3, "disagree": 0}, "on_each_pair's_order": {"agree": 3, "disagree": 0}, "mean_difference": 41.1, "mean_absolute_difference_as_percent_of_the_mean_size": 7.7, "mean_absolute_difference_in_changes_between_members_as_percent_of_their_mean_size": 37.3}, "LDA against r²SCAN+rVV10": {"on_each_member's_sign": {"agree": 3, "disagree": 0}, "on_each_pair's_order": {"agree": 3, "disagree": 0}, "mean_difference": -53.4, "mean_absolute_difference_as_percent_of_the_mean_size": 10.0, "mean_absolute_difference_in_changes_between_members_as_percent_of_their_mean_size": 12.0}, "one-shot HSE06 against r²SCAN+rVV10": {"on_each_member's_sign": {"agree": 3, "disagree": 0}, "on_each_pair's_order": {"agree": 3, "disagree": 0}, "mean_difference": 0.467, "mean_absolute_difference_as_percent_of_the_mean_size": 0.5, "mean_absolute_difference_in_changes_between_members_as_percent_of_their_mean_size": 53.3}, "HSE06 against r²SCAN+rVV10": {"on_each_member's_sign": {"agree": 3, "disagree": 0}, "on_each_pair's_order": {"agree": 3, "disagree": 0}, "mean_difference": -1.37, "mean_absolute_difference_as_percent_of_the_mean_size": 0.6, "mean_absolute_difference_in_changes_between_members_as_percent_of_their_mean_size": 54.0}}}, {"quantity": "the film's gap, in eV", "methods_and_checks": ["Single points, in VASP unless another code is named, on r²SCAN+rVV10 structures that the learned potential PET-MAD searched, at 0 K with static nuclei. One-shot HSE06 is HSE06's energy and levels on r²SCAN+rVV10's orbitals, without self-consistency. The crystals' ionisation energies in HSE06, one-shot or self-consistent, against 9 from photoemission on oxides and GaN: 7% off on average (our mark is 10%), and 3 are too large in size; the changes between them are 71% off (mark 50%), and 24 of 27 go the right way. This missed our marks. A search with twice the effort, from another seed, found a lower form, by over 0.02 J/m², in 3 of 34 films with an ending or moved ions that keep their phase. The largest gain was 0.09 J/m², or 8% of their mean surface energy. The records give the forms so found, but a film with no such start may have missed as much. One-shot gaps are wider than self-consistent ones by 10% in TiO2, 32% in CeO2, and within 5% of them in our other compounds that had both."], "members": [{"member": "HfO2", "note": "It has left its phase, as it was cut, and its middle fits the monoclinic (P2₁/c) crystal.", "r²SCAN+rVV10": 4.77, "one-shot HSE06": 6.01, "HSE06": 5.91}, {"member": "ZrO2", "note": "It has left its phase, as it was cut.", "r²SCAN+rVV10": 4.43, "one-shot HSE06": 5.64, "HSE06": 5.55}, {"member": "Hf0.5Zr0.5O2", "note": "It has left its phase, as it was cut, and its middle fits the monoclinic (P2₁/c) crystal.", "r²SCAN+rVV10": 4.46, "one-shot HSE06": 5.68, "HSE06": 5.59}], "agreement": {"margin": 0.05, "all methods": {"on_each_member's_sign": {"agree": 3, "disagree": 0}, "on_each_pair's_order": {"agree": 2, "disagree": 0, "too_close_to_tell": 1}}, "one-shot HSE06 against r²SCAN+rVV10": {"on_each_member's_sign": {"agree": 3, "disagree": 0}, "on_each_pair's_order": {"agree": 2, "disagree": 0, "too_close_to_tell": 1}, "mean_difference": 1.22, "mean_absolute_difference_as_percent_of_the_mean_size": 26.9, "mean_absolute_difference_in_changes_between_members_as_percent_of_their_mean_size": 8.8}, "HSE06 against r²SCAN+rVV10": {"on_each_member's_sign": {"agree": 3, "disagree": 0}, "on_each_pair's_order": {"agree": 2, "disagree": 0, "too_close_to_tell": 1}, "mean_difference": 1.13, "mean_absolute_difference_as_percent_of_the_mean_size": 24.8, "mean_absolute_difference_in_changes_between_members_as_percent_of_their_mean_size": 5.9}}}, {"quantity": "the energy of the change from the bare film, against free HF and H2O at 0 K, in eV for each (O replaced by 2 F)", "methods_and_checks": ["Single points, in VASP unless another code is named, on r²SCAN+rVV10 structures that the learned potential PET-MAD searched, at 0 K with static nuclei. One-shot HSE06 is HSE06's energy and levels on r²SCAN+rVV10's orbitals, without self-consistency. It hasn't been checked against measurements. A search with twice the effort, from another seed, found a lower form, by over 0.02 J/m², in 3 of 34 films with an ending or moved ions that keep their phase. The largest gain was 0.09 J/m², or 8% of their mean surface energy. The records give the forms so found, but a film with no such start may have missed as much."], "members": [{"member": "HfO2", "note": "It has left its phase, as it was cut, and its middle fits the monoclinic (P2₁/c) crystal.", "r²SCAN+rVV10": -3.351, "r²SCAN": -3.266, "PBEsol": -2.976, "LDA": -3.389, "one-shot HSE06": -3.058, "HSE06": -3.056}, {"member": "ZrO2", "note": "It has left its phase, as it was cut.", "r²SCAN+rVV10": -3.147, "r²SCAN": -3.068, "PBEsol": -2.839, "LDA": -3.239, "one-shot HSE06": -2.938, "HSE06": -2.939}, {"member": "Hf0.5Zr0.5O2", "note": "It has left its phase, as it was cut, and its middle fits the monoclinic (P2₁/c) crystal.", "r²SCAN+rVV10": -3.226, "r²SCAN": -3.144, "PBEsol": -2.89, "LDA": -3.3, "one-shot HSE06": -2.978, "HSE06": -2.977}], "agreement": {"margin": 0.03, "all methods": {"on_each_member's_sign": {"agree": 3, "disagree": 0}, "on_each_pair's_order": {"agree": 3, "disagree": 0}}, "r²SCAN against r²SCAN+rVV10": {"on_each_member's_sign": {"agree": 3, "disagree": 0}, "on_each_pair's_order": {"agree": 3, "disagree": 0}, "mean_difference": 0.082, "mean_absolute_difference_as_percent_of_the_mean_size": 2.5, "mean_absolute_difference_in_changes_between_members_as_percent_of_their_mean_size": 2.9}, "PBEsol against r²SCAN+rVV10": {"on_each_member's_sign": {"agree": 3, "disagree": 0}, "on_each_pair's_order": {"agree": 3, "disagree": 0}, "mean_difference": 0.34, "mean_absolute_difference_as_percent_of_the_mean_size": 10.5, "mean_absolute_difference_in_changes_between_members_as_percent_of_their_mean_size": 32.8}, "LDA against r²SCAN+rVV10": {"on_each_member's_sign": {"agree": 3, "disagree": 0}, "on_each_pair's_order": {"agree": 3, "disagree": 0}, "mean_difference": -0.068, "mean_absolute_difference_as_percent_of_the_mean_size": 2.1, "mean_absolute_difference_in_changes_between_members_as_percent_of_their_mean_size": 26.5}, "one-shot HSE06 against r²SCAN+rVV10": {"on_each_member's_sign": {"agree": 3, "disagree": 0}, "on_each_pair's_order": {"agree": 3, "disagree": 0}, "mean_difference": 0.25, "mean_absolute_difference_as_percent_of_the_mean_size": 7.7, "mean_absolute_difference_in_changes_between_members_as_percent_of_their_mean_size": 41.2}, "HSE06 against r²SCAN+rVV10": {"on_each_member's_sign": {"agree": 3, "disagree": 0}, "on_each_pair's_order": {"agree": 3, "disagree": 0}, "mean_difference": 0.251, "mean_absolute_difference_as_percent_of_the_mean_size": 7.7, "mean_absolute_difference_in_changes_between_members_as_percent_of_their_mean_size": 42.6}}}]}